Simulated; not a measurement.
{"formula": "CsCaCuF6", "space_group": "Imma", "property": "magnetic ordering temperature, exchange couplings and magnons", "method": {"name": "r²SCAN fit to collinear orders' energies, with a classical Monte Carlo", "program": "The DFT code and UppASD 6.0.2", "known_error": "Our tests had too few crystals with such spins to give its error."}, "notes": ["The couplings are from the energies of collinear orders, with the relaxed crystal held. 13 runs were made, in cells of up to 36 atoms. The k-meshes have 18 to 27 points.", "The Curie–Weiss temperature is much rougher than an ordering temperature, and can have the wrong sign where couplings compete.", "With the same couplings, quantum spins S would have mean-field and Curie–Weiss temperatures (S + 1)/S times as large as these classical ones.", "The remaining notes are on the crystal's structure and ground state.", "r²SCAN can choose the wrong magnetic order, or give one to a crystal that really has none."], "caution": "Some of these results are doubtful; see the notes after them.", "values": {"neel_temperature_K": null}, "structure": {"cell": {"a": 7.486, "b": 7.795, "c": 10.149}, "sites": [["Cs", "4e", 0, 0.25, 0.6026], ["Ca", "4a", 0, 0, 0], ["Cu", "4c", 0.25, 0.25, 0.25], ["F", "4e", 0, 0.25, 0.2358], ["F", "4e", 0, 0.25, 0.8996], ["F", "16j", 0.2517, 0.0799, 0.1191]], "relaxed_in": "r²SCAN", "starting_structure": "a calculated one from the Alexandria database"}, "ground_state": {"method": "r²SCAN", "program": "dft", "energy_above_hull_meV_per_atom": 5, "magnetic_order": "antiferromagnetic"}, "notes_on_the_results": {"notes": ["This fit gave KCuF₃ five times its measured temperature, so with spins on Cu none of the figures below is given as a value.", "They are fitted to E = −Σ J e·e over pairs of unit vectors, so a positive J favours parallel spins. There are 5 couplings, out to 7.5 Å, which take in those of longer bonds. The fit misses the energies by 0.04 meV per spin, where those energies span 190 meV per spin. The spins are Cu 2.0 μB, by the orders' net moments.", "The chief couplings in meV, each with the first atom's number of such neighbours and how their spins lie: Cu–Cu −89.6 (2 at 3.74 Å, opposed), −1.8 (4 at 6.40 Å, opposed), −0.08 (4 at 7.41 Å, parallel), −0.05 (4 at 7.41 Å, parallel), −6.1 (2 at 7.49 Å, parallel).", "All of one atom's couplings add up to: Cu +173 meV. In such a sum each counts as positive where it favours this order. In the model, parallel spins lie 186 meV per spin above this order, with the structure held.", "In the model this order is stable against every small turn, so no spiral, canting or other order lies lower.", "In a classical Monte Carlo (UppASD) it orders at 162 K, against 671 K in mean field. The Curie–Weiss temperature is −770 K for these classical spins.", "Magnons, by UppASD's linear spin-wave theory without anisotropy: their band is 161 meV wide, and long waves travel at 88 km/s in the fastest direction and 21 in the slowest.", "The remaining notes are on the crystal's structure and ground state.", "Without a U, the gap in r²SCAN of a compound with moments on an open d shell can be several times too narrow."]}, "run_times": {"this_property": ["r²SCAN single point, 2 runs (18 atoms, 3×3×3 k-mesh, spin-polarised): 26 to 29 s each on 4 vCPUs (Intel Xeon).", "r²SCAN single point, 11 runs (36 atoms, spin-polarised): from 18 s (3×3×3 k-mesh) to 29 s (18 k-points) on 16 vCPUs (Intel Xeon), summing to 4.3 min.", "UppASD, classical Heisenberg Monte Carlo temperature scan with the model's ground state and spin waves (2 spins and 16 couplings per cell, supercells of some thousands of spins): 18 s on 16 vCPUs (Intel Xeon).", "Together these used 78 vCPU-minutes."]}}